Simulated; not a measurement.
{"formula": "BaTeSe", "space_group": "Imm2", "property": "Seebeck coefficient against doping and temperature", "of": {"carriers": "holes"}, "method": {"name": "Boltzmann equation at a constant relaxation time, on r²SCAN's bands with spin–orbit coupling and without rVV10", "program": "The DFT code and BoltzTraP2 26.3.1", "known_error": "In our tests on six undoped semimetals at 300 K, it had the wrong sign in four, and missed the measured coefficients by 9 to 177 μV/K. In later tests with the DFT code on ScAs and WSi₂, whose bands overlap by over 1 eV, it had the right signs, and missed their small coefficients by up to 7 μV/K. Our only test on a doped crystal whose bands overlap by over 0.1 eV in r²SCAN was Cu₃SbSe₄, which is really a semiconductor, and there it missed measured coefficients by up to 340 μV/K."}, "notes": ["Each mass is that of one parabolic band with as many holes and the same conductivity or Seebeck coefficient. Those are of the holes alone, and count the undoped crystal's own among them.", "While one sign of carrier conducts, the coefficient depends on how the relaxation time changes with energy, and not on its length. The second set of values has scattering in proportion to the density of states, which in doped crystals missed measurements by more, nearly always falling short, and sometimes had the wrong sign. Among undoped semimetals it had the measured sign in CoSi, NbP, NbAs, TaAs and ScAs, but on r²SCAN's bands not in Fe₂VAl.", "Doping only moves the Fermi level in the static crystal's bands, which is crude at 10²¹ per cm³. Phonon drag and polarons are left out, and whether the crystal can be so doped or so heated isn't calculated."], "caution": "Some of these results are doubtful; see the notes after them.", "values": {"seebeck_coefficient_microvolt_per_K": null}, "structure": {"cell": {"a": 4.401, "b": 5.504, "c": 17.458}, "sites": [["Ba", "2a", 0, 0, 0], ["Ba", "2a", 0, 0, 0.2821], ["Te", "2a", 0, 0, 0.4767], ["Te", "2a", 0, 0, 0.6512], ["Se", "2a", 0, 0, 0.8092], ["Se", "2b", 0, 0.5, 0.6439]], "relaxed_in": "r²SCAN+rVV10", "starting_structure": "a calculated one from the Alexandria database"}, "ground_state": {"method": "r²SCAN+rVV10", "program": "dft", "energy_above_hull_meV_per_atom": 101, "magnetic_order": "none"}, "notes_on_the_results": {"notes": ["The interpolation misses further points by about 15 meV, which is more than our check allows. So the figures are only a guide, and aren't counted as this crystal's values.", "The undoped crystal's own electrons and holes change the coefficient by 10 μV/K or more up to 10²¹ per cm³ at 300 K, up to 10²¹ at 600 K and up to 10²¹ at 900 K, and the second set's often at heavier doping and lower temperature too. Those values, of which some even have their sign reversed, hang on the overlap, and on giving electrons and holes the same relaxation time. r²SCAN can close a real gap. HSE06 gives these bands no gap.", "The bands have an overlap of 1.07 eV, against an overlap of 1.20 eV without spin–orbit coupling. A narrow gap or an overlap can change much with the method, and these results with it.", "Within 0.3 eV of their top, the valence bands have maxima at Γ (one valley).", "BoltzTraP2 interpolated the bands from 813 k-points that symmetry leaves distinct, and misses further points in and around the overlap by about 15 meV.", "If the real crystal has a gap, even HSE06 may leave it too narrow or closed, since the structure was relaxed without one, which can move the bonds that set it.", "The undoped values hang on the overlap, and the coefficient above all on the assumption that electrons and holes have the same relaxation time.", "The values without an axis are for grains of all orientations side by side. It can conduct under 5% as well along c as it does at best, so the coefficient there is of little use, and a few carriers of the other sign can set it.", "The highest power factor is sought among the dopings of 10¹⁷ to 10²¹ per cm³ that give the coefficient the carriers' own sign, and leave the Fermi level within 0.5 eV of the overlap. At 600 and 900 K there is no such doping. At 300 K its coefficient is under 100 μV/K in size, so the carriers' own conduction of heat would leave a poor thermoelectric."]}, "run_times": {"this_property": ["r²SCAN single point, 2 runs (6 atoms): 9 s (48 k-points) and 38 s (405 k-points) on 4 vCPUs.", "r²SCAN single point with band energies (6 atoms, 240 k-points, bands at 176 k-points): 12 s on 16 vCPUs (AMD EPYC).", "r²SCAN+SOC single point with band energies, 4 runs (6 atoms, 288 k-points): from 27 s (bands at 265 k-points) to 33 s (bands at 48 k-points) on 16 vCPUs, summing to 2.0 min.", "BoltzTraP2, band interpolation and Boltzmann transport (6 atoms, 14 bands, 813 irreducible k-points): 35 s on 4 vCPUs (AMD EPYC).", "BoltzTraP2, band interpolation and search for valleys (6 atoms, 14 bands, 813 irreducible k-points): 21 s on 4 vCPUs (AMD EPYC).", "Together these used 42 vCPU-minutes."]}}